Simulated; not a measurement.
{"formula": "Ti3Nb3Sn2", "space_group": "Pmm2", "property": "relaxed structure and formation energy", "method": {"name": "r²SCAN", "program": "dft", "known_error": "On alloys and other crystals with few anions or none in our tests, it missed measured formation enthalpies by 0.05 eV per atom and volumes by 1.5% on average. Its competing phases and elements may have used any of our builds. Put on one zero, their energies agreed within 0.13 meV per atom in nine of ten, but about one magnetic run in fifty ended in another state."}, "notes": ["A learned potential took the relaxation's first steps, and DFT finished it. No distortion of lower symmetry was looked for, except any that an order of spins or orbitals brings, so the crystal may be unstable against one.", "The values with spin–orbit coupling rest on a further run, with no atom moved and the spins started along c. All the others leave it out.", "The hull is built from a list of measured and predicted phases of these elements, in the same method. Most of those were relaxed by a learned potential and then loosely by DFT, which in a few left the potential's cell as it was.", "In our tests the cohesive energies of 22 transition metals missed by 0.4 eV per atom on average, and a compound carries its elements' errors in proportion.", "The states at the Fermi level are averaged over about 0.1 eV.", "A label such as Ti1 counts that element's sites, in the structure's order.", "The formation energy is relative to ω-Ti (lower in r²SCAN than its usual form), bcc Nb and grey Sn.", "r²SCAN puts grey tin, the reference for Sn, about 0.1 eV per atom too far below white tin, the metal (against the real difference in Mehl et al., arXiv:2010.07168). So a metal's formation energy can be about 0.1 eV too high for each Sn atom, as our fit to measured intermetallics also finds, with a wide scatter. That changes its energy above the hull only where elemental Sn is a competing phase.", "r²SCAN can give a metal moments that are too large, or that the real one lacks, and can choose the wrong order."], "structure": {"cell": {"a": 5.25, "b": 5.306, "c": 5.288}, "sites": [["Ti", "1a", 0, 0, 0], ["Ti", "2h", 0.5, 0.25, 0.2566], ["Nb", "1a", 0, 0, 0.5005], ["Nb", "2f", 0.2471, 0.5, 0.7405], ["Sn", "1b", 0, 0.5, 0.2425], ["Sn", "1c", 0.5, 0, 0.7539]], "relaxed_in": "r²SCAN", "before_relaxation": {"source": "a calculated one from the Open Quantum Materials Database", "space_group": "Pmm2", "cell": {"a": 5.266, "b": 5.306, "c": 5.253}, "sites": [["Ti", "1a", 0, 0, 0], ["Ti", "2h", 0.5, 0.2488, 0.2606], ["Nb", "1a", 0, 0, 0.4955], ["Nb", "2f", 0.2532, 0.5, 0.7424], ["Sn", "1b", 0, 0.5, 0.2427], ["Sn", "1c", 0.5, 0, 0.76]]}}, "values": {"formation_energy_eV_per_atom": -0.269, "energy_above_hull_meV_per_atom": 56, "cohesive_energy_eV_per_atom": 5.25, "band_gap_eV": 0.0, "states_at_fermi_level_per_eV_per_atom": 1.1, "unenhanced_sommerfeld_coefficient_mJ_per_K2_per_mol_of_atoms": 2.6, "density_g_per_cm3": 7.44, "volume_Å3_per_atom": 18.41, "magnetic_order": "ferromagnetic", "kind_of_order_is_decided_in_this_method": true, "net_moment_μB_per_formula_unit": 3.48, "formation_energy_with_spin_orbit_eV_per_atom": -0.27, "band_gap_with_spin_orbit_eV": 0.0, "states_at_fermi_level_with_spin_orbit_per_eV_per_atom": 1.11, "dimensions_of_bonding": 3, "is_polar": true, "nearest_neighbours_Å": {"Nb–Nb": 2.59, "Ti–Nb": 2.64, "Ti–Ti": 2.65, "Ti–Sn": 2.93, "Nb–Sn": 2.94}, "neighbours": {"Ti1": "6 Nb (1 at 2.64, 1 at 2.65 and 4 at 3.26 Å), 4 Sn (2 at 2.93 and 2 at 2.95 Å) and 4 Ti at 3.24 Å", "Ti2": "4 Ti (2 at 2.65 and 2 at 3.24 Å), 4 Sn (2 at 2.94, 1 at 2.95 and 1 at 2.97 Å) and 6 Nb (2 at 3.17, 2 at 3.21 and 2 at 3.31 Å)", "Nb1": "6 Ti (1 at 2.64, 1 at 2.65 and 4 at 3.21 Å), 4 Sn (2 at 2.95 and 2 at 2.98 Å) and 4 Nb at 3.21 Å", "Nb2": "4 Nb (1 at 2.59, 1 at 2.66 and 2 at 3.21 Å), 4 Sn (1 at 2.94, 1 at 2.95 and 2 at 2.97 Å) and 6 Ti (2 at 3.17, 2 at 3.26 and 2 at 3.31 Å)", "Sn1": "6 Nb (2 at 2.94, 2 at 2.95 and 2 at 2.98 Å) and 6 Ti (4 at 2.94 and 2 at 2.95 Å) [icosahedron]", "Sn2": "6 Ti (2 at 2.93, 2 at 2.95 and 2 at 2.97 Å) and 6 Nb (2 at 2.95 and 4 at 2.97 Å) [icosahedron]"}, "lowest_mixture_of_other_formulas": [{"formula": "Ti2NbSn", "space_group": "Cmcm", "share_of_atoms": 0.75, "formation_energy_eV_per_atom": -0.358, "structure_is_from": "OQMD"}, {"formula": "Nb3Sn", "space_group": "Pm-3n", "share_of_atoms": 0.25, "formation_energy_eV_per_atom": -0.226, "structure_is_from": "the Materials Project"}], "energy_above_that_mixture_meV_per_atom": 56}, "notes_on_the_results": {"notes": ["Another structure of this formula, one from the Materials Project in space group R32, lies 12 meV per atom below the crystal. That structure has a formation energy of −0.281 eV per atom and 18.3 Å³ per atom, and is listed with 8 atoms in its primitive cell. On its own mesh of k-points, that structure's gap is zero in r²SCAN."]}, "run_times": {"relaxation_and_ground_state": ["The learned potential PET-MAD, first guess at the structure, which DFT may not use (8 atoms): 11 s on 4 vCPUs (Intel Xeon).", "r²SCAN single point, 4 runs (8 atoms): from 18 s (54 k-points, spin-polarised) to 62 s (288 k-points, spin-polarised, light settings) on 4 vCPUs (Intel Xeon), summing to 2.7 min.", "r²SCAN single point, 19 runs (spin-polarised): from 14 s (16 atoms, 144 k-points, light settings) to 2.6 min (16 atoms, 384 k-points) on 16 vCPUs, summing to 15 min.", "r²SCAN relaxation, 4 runs (spin-polarised): from 15 s (8 atoms, 250 k-points, 6 steps) to 3.0 min (16 atoms, 144 k-points, 8 steps) on 16 vCPUs, summing to 5.3 min.", "r²SCAN single point with band energies (8 atoms, 768 k-points, bands at 264 k-points, spin-polarised): 30 s on 16 vCPUs (AMD EPYC).", "r²SCAN single point with density of states (8 atoms, 128 k-points, 1,024-point k-mesh for the density of states, spin-polarised): 13 s on 16 vCPUs (AMD EPYC).", "r²SCAN+SOC single point with density of states (8 atoms, 128 k-points, 1,024-point k-mesh for the density of states): 32 s on 16 vCPUs (AMD EPYC).", "Together these used 5.9 vCPU-hours."]}}